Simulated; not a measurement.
{"formula": "MoO2F2", "space_group": "Cmcm", "property": "lattice thermal conductivity", "of": {"temperature_K": 600}, "method": {"name": "the phonons' Boltzmann equation with three-phonon, four-phonon and isotope scattering, and wave-like tunnelling between branches, on forces from r²SCAN+rVV10", "program": "The DFT code, phono3py 4.13 and FourPhonon 1.3, with our own scripts for the force constants", "known_error": "In our test of r²SCAN+rVV10 near 300 K on 14 crystals of layers or chains, and none of molecules, it was typically a factor of 1.4 from the measured value, and mostly too high."}, "notes": ["The crystal is taken as perfectly ordered, and any mixing of its elements on one kind of site, as in a solid solution, would usually lower the conductivity, and greatly if their masses differ widely.", "The conductivity is a mean over directions, for the perfect lattice as it is at 0 K, whether or not that survives to this temperature.", "The force constants were fitted to the forces in 128 randomly displaced supercells, with Born charges found by perturbation theory with r²SCAN.", "The strongest bonds set the cubic forces' share, which says little of a loosely held atom.", "The carriers' medians are weighted by the heat that each mode carries, and that of the free path needn't be the product of the other two. These medians follow whichever modes still carry the heat, so more scattering can raise them.", "Branches are counted from the lowest at each wavevector.", "The phonons' mesh has 810 wavevectors, and a listed mode's share of the heat is that of all its equivalent wavevectors together. The modes nearest Γ also stand for the longer waves that the mesh misses, so their shares, and those of the lowest frequencies, depend on the mesh. The four-phonon rates are sampled at random, so the lifetime and share of a mode that is scattered mostly that way can be far off.", "Tunnelling between branches is in the conductivity, and is left out of the shares of the heat and of the medians.", "Wavevectors q are in the reciprocal axes of the conventional cell.", "The remaining notes are on the crystal's structure and ground state.", "In a wide-gap oxide of Ti, V, Nb, Ta, Mo or W, the gap in r²SCAN+rVV10 is typically 0 to 15% below the measured edge of absorption, by our tests."], "caution": "Some of these results are doubtful; see the notes after them.", "values": {"conductivity_W_per_m_K": 2.4, "conductivity_by_axis_W_per_m_K": {"a": null, "b": 3.2, "c": null}, "isotopically_pure_conductivity_W_per_m_K": 2.4, "conductivity_in_100_nm_grains_W_per_m_K": 2.3, "frequency_below_which_heat_is_carried_in_100_nm_grains_cm-1": {"50%": 123, "90%": 913}, "percent_of_heat_by_the_lowest_three_branches_in_100_nm_grains": 33, "lattice_thermal_diffusivity_mm2_per_s": 0.82, "isochoric_heat_capacity_MJ_per_m3_K": 2.98, "heat_carriers": {"median_free_path_nm": 2.2, "median_speed_km_per_s": 2.7, "median_lifetime_ps": 0.61, "percent_of_heat_capacity_that_carries_half_the_heat": 6.1}, "frequency_below_which_heat_is_carried_cm-1": {"50%": 118, "90%": 912}, "percent_of_heat_by_frequency_cm-1": {"0 to 100": 43, "100 to 200": 25, "200 to 300": 6, "300 to 400": 6, "400 to 500": 0, "500 to 600": 0, "600 to 700": 2, "700 to 800": 1, "800 to 900": 6, "900 to 1000": 10, "over 1000": 2}, "percent_of_heat_by_branch": {"1": 10, "2": 12, "3": 13, "4": 5, "5": 11, "6": 8, "7 to 30": 40}, "modes_that_carry_the_most_heat": [{"branch": 3, "at": "q = (1/9, 0, 0)", "equivalent_wavevectors": 2, "frequency_cm-1": 36, "speed_km_per_s": 5.3, "lifetime_ps": 8.0, "percent_of_heat": 1.5}, {"branch": 3, "at": "q = (1/9, 0, 1/5)", "equivalent_wavevectors": 4, "frequency_cm-1": 41, "speed_km_per_s": 4.6, "lifetime_ps": 4.5, "percent_of_heat": 1.3}, {"branch": 3, "at": "q = (1/9, 1/9, 1/5)", "equivalent_wavevectors": 8, "frequency_cm-1": 56, "speed_km_per_s": 5.6, "lifetime_ps": 1.6, "percent_of_heat": 1.1}, {"branch": 3, "at": "q = (0, 1/9, 0)", "equivalent_wavevectors": 2, "frequency_cm-1": 35, "speed_km_per_s": 5.5, "lifetime_ps": 5.4, "percent_of_heat": 1.1}, {"branch": 2, "at": "q = (1/9, 1/9, 0)", "equivalent_wavevectors": 4, "frequency_cm-1": 25, "speed_km_per_s": 2.7, "lifetime_ps": 12, "percent_of_heat": 1.0}, {"branch": 3, "at": "q = (0, 1/9, 1/5)", "equivalent_wavevectors": 4, "frequency_cm-1": 41, "speed_km_per_s": 4.4, "lifetime_ps": 3.4, "percent_of_heat": 0.9}, {"branch": 30, "at": "q = (1/9, 0, 1/5)", "equivalent_wavevectors": 4, "frequency_cm-1": 934, "speed_km_per_s": 18, "lifetime_ps": 0.47, "percent_of_heat": 0.9}, {"branch": 3, "at": "q = (1/9, 1/9, 0)", "equivalent_wavevectors": 4, "frequency_cm-1": 54, "speed_km_per_s": 6.3, "lifetime_ps": 1.8, "percent_of_heat": 0.8}], "heat_capacity_weighted_anharmonic_linewidth_percent_of_frequency": 5.7, "that_linewidth_without_four_phonon_scattering_percent": 3.6, "cubic_forces_at_classical_thermal_displacements_percent_of_harmonic": 20, "four_phonon_percent_of_heat_carrying_phonons_scattering": 33, "tunnelling_percent_of_conductivity": 15}, "structure": {"cell": {"a": 5.517, "b": 5.593, "c": 8.182}, "sites": [["Mo", "4c", 0, 0.1663, 0.25], ["O", "8g", 0.2439, 0.9768, 0.25], ["F", "8f", 0, 0.2543, 0.0318]], "relaxed_in": "r²SCAN+rVV10", "starting_structure": "a calculated one from the Alexandria database"}, "ground_state": {"method": "r²SCAN+rVV10", "program": "dft", "energy_above_hull_meV_per_atom": 0, "magnetic_order": "none"}, "notes_on_the_results": {"notes": ["The lowest value by direction isn't settled, since much of it is tunnelling between modes, which this method overestimates across weakly bound layers or chains. So only the highest counts as a value.", "The conductivity would be 60% higher without four-phonon scattering, and 3% lower in the relaxation-time approximation.", "Our own correction for the longest sound waves, which phono3py's mesh samples poorly, gives 5% of the conductivity.", "The grains' walls are taken to scatter every phonon. The conductivity in grains includes 0.36 W/(m K) of tunnelling, which was calculated again with the walls' scattering added to the modes' widths.", "Tunnelling isn't calculated again for the mean values without four-phonon scattering and with one isotope of each element, but is held at 0.36 W/(m K).", "By the fitted force constants, the lowest optical mode at Γ is 64 cm⁻¹, moving the atoms mostly along b, with 66% of its kinetic energy on Mo, 20% on O and 13% on F; and the lowest mode of the waves that double the cell, at q = (0, 0, 1/2), is 43 cm⁻¹, moving the atoms mostly along b, with 60% of its kinetic energy on Mo, 21% on F and 19% on O. A mode can be low because its atoms are heavy, so these shares needn't show which atom is held most loosely.", "At 600 K its phonons are strongly damped. Heat then also shifts their frequencies, which is left out, and can change the value by a third or more.", "A separate calculation of its harmonic spectrum, by frozen waves, found no imaginary mode at its own wavevectors."]}, "run_times": {"this_property": ["Drawing of randomly displaced supercells: 2 s on 4 vCPUs (AMD EPYC).", "r²SCAN+rVV10 single point, 50 runs: from 9 s (30 atoms, 12 k-points) to 19 s (30 atoms, 16 k-points) on 4 vCPUs (AMD EPYC), summing to 12 min.", "r²SCAN+rVV10 single point, 82 runs: from 6 s (50 atoms, 6 k-points) to 14 s (50 atoms, 8 k-points) on 16 vCPUs (AMD EPYC), summing to 12 min.", "r²SCAN DFPT permittivity and Born charges with their ground state (10 atoms, 64 k-points, further k-points of its own for the field's response): 26 s on 4 vCPUs (AMD EPYC).", "phono3py and FourPhonon, phonon Boltzmann transport with three-phonon scattering and randomly sampled four-phonon processes, after a fit of force constants to given forces (10 atoms, 810 three-phonon q-points): 4.0 min on 16 vCPUs (AMD EPYC).", "Together these used 4.9 vCPU-hours."]}}